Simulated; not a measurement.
{"formula": "ZnGa2Se2S2", "space_group": "P1", "property": "elastic stiffness", "method": {"name": "r²SCAN, from the stresses under strains of about 1% with the atoms relaxed, at 0 K", "program": "dft", "known_error": "In our tests of r²SCAN on semiconductors and insulators without moments, the bulk modulus was typically 6% from the measured one (167 crystals), and the shear modulus 4%, mostly too high (57)."}, "notes": ["The constants are the independent ones, in Voigt's notation, with x along a and y in the plane of a and b.", "The first three moduli are a polycrystal's, as Hill's means of Reuss's and Voigt's bounds, and they give the sound speeds and the Debye temperature. The hydrostatic bulk modulus is a single crystal's, in the limit of zero pressure. The minimum conductivity is Cahill's estimate of what vibrations alone would carry in the same solid fully disordered, at high temperature, and isn't the crystal's.", "An elastically stable crystal can still have unstable vibrations.", "The remaining notes are on the crystal's structure and ground state.", "The gap in r²SCAN is typically 20 to 30% too narrow, by our tests."], "values": {"bulk_modulus_GPa": 47.7, "shear_modulus_GPa": 29.6, "young_modulus_GPa": 73.5, "poisson_ratio": 0.24, "elastically_stable": true, "elastic_constants_GPa": {"C11": 69.2, "C12": 33.0, "C13": 37.2, "C22": 70.9, "C23": 37.5, "C33": 76.5, "C44": 42.4, "C55": 41.4, "C66": 40.2, "C14": 0.1, "C15": -0.7, "C16": -0.8, "C24": -6.2, "C25": 0.6, "C26": 0.8, "C34": -6.1, "C35": -0.5, "C36": -0.1, "C45": -0.2, "C46": 0.6, "C56": 0.1}, "density_g_per_cm3": 4.49, "hydrostatic_bulk_modulus_GPa": 47.4, "bulk_modulus_bounds_GPa": [47.4, 48.0], "shear_modulus_bounds_GPa": [27.1, 32.1], "universal_anisotropy_index": 0.94, "bulk_over_shear_modulus": 1.61, "young_moduli_along_x_y_z_GPa": [46.5, 47.8, 49.1], "linear_compressibilities_along_x_y_z_per_TPa": [7.73, 7.65, 5.72], "longitudinal_sound_speed_km_per_s": 4.41, "transverse_sound_speed_km_per_s": 2.57, "mean_sound_speed_km_per_s": 2.85, "debye_temperature_K": 300, "minimum_lattice_thermal_conductivity_W_per_m_K": 0.66}, "structure": {"cell": {"a": 5.427, "b": 5.458, "c": 6.532, "alpha": 113.81, "beta": 114.32, "gamma": 90.05}, "sites": [["Zn", "1a", 0, 0, 0], ["Ga", "1a", 0.2604, 0.7597, 0.4988], ["Ga", "1a", 0.4989, 0.518, 0.9976], ["Se", "1a", 0.1065, 0.1421, 0.7287], ["Se", "1a", 0.8692, 0.3859, 0.269], ["S", "1a", 0.3841, 0.8827, 0.2522], ["S", "1a", 0.6221, 0.63, 0.745]], "relaxed_in": "r²SCAN", "starting_structure": "a calculated one from the Open Quantum Materials Database"}, "ground_state": {"method": "r²SCAN", "program": "dft", "energy_above_hull_meV_per_atom": 5, "magnetic_order": "none"}, "run_times": {"this_property": ["r²SCAN relaxation in a fixed cell for the elastic constants, 12 runs (7 atoms, 150 k-points): from 17 s (4 steps) to 23 s (5 steps) on 16 vCPUs (AMD EPYC), summing to 4.1 min."]}}